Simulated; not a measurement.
{"formula": "Y5Ir4Zn", "space_group": "P4/mmm", "property": "Mössbauer parameters", "of": {"nucleus": "193Ir"}, "method": {"name": "r²SCAN", "program": "dft", "known_error": "These runs use the DFT code's usual PAW data, as the ground state did."}, "notes": ["The hyperfine field rests on the calculated magnetic order, leaves out its orbital and dipolar parts, which can be as large, and isn't given as a value. It has hardly been tested at this nucleus, and may be several times off.", "Spin–orbit coupling is left out, which can move the gradients at and beside Ir. In our tests it moved some heavy elements' by next to nothing, and Bi's in Bi₂Se₃ by over half.", "The gradients are those of the magnetic state, whose order, uneven filling of the orbitals or slight distortion can give a site a gradient or an asymmetry that the structure's symmetry forbids."], "caution": "Some of these results are doubtful; see the notes after them.", "structure": {"cell": {"a": 3.437, "c": 17.317}, "sites": [["Y", "1a", 0, 0, 0], ["Y", "2g", 0, 0, 0.1959], ["Y", "2g", 0, 0, 0.3913], ["Ir", "2h", 0.5, 0.5, 0.0987], ["Ir", "2h", 0.5, 0.5, 0.2968], ["Zn", "1d", 0.5, 0.5, 0.5]], "relaxed_in": "r²SCAN", "starting_structure": "a calculated one from the Alexandria database"}, "values": {"sites": {"Ir1": {"isomer_shift_mm_per_s": 1.43, "quadrupole_splitting_mm_per_s": -0.65, "Vzz_1e21_V_per_m2": -4.21, "asymmetry": 0, "Vzz_axis": "along c", "contact_hyperfine_field_T": null}, "Ir2": {"isomer_shift_mm_per_s": 1.51, "quadrupole_splitting_mm_per_s": -0.63, "Vzz_1e21_V_per_m2": -4.08, "asymmetry": 0, "Vzz_axis": "along c", "contact_hyperfine_field_T": null}}, "mean_isomer_shift_mm_per_s": 1.47}, "ground_state": {"method": "r²SCAN", "program": "dft", "energy_above_hull_meV_per_atom": 54, "magnetic_order": "antiferromagnetic", "kind_of_order_is_decided_in_this_method": false}, "notes_on_the_results": {"notes": ["The parameters are for atoms at rest. Velocities are for the γ ray of 73 keV. The splitting has the sign of eQVzz, for the ground level's tabulated quadrupole moment Q of +751 mb (Stone, IAEA, INDC(NDS)-0833, 2021). A site's number counts its element's sites in the structure's order.", "At Ir1 the calculation gives a contact hyperfine field of size 67.1 T.", "At Ir2, a coarser mesh of k-points changes the quadrupole splitting by 0.05 mm/s.", "At Ir2 the calculation gives a contact hyperfine field of size 54.6 T.", "By Löwdin's projections in the DFT code, Ir1's d orbitals hold 8.14 electrons, and dxy + dx²−y² − (dxz + dyz)/2 − dz² is −0.01, with z along the axis of Vzz; Ir2's d orbitals hold 8.15 electrons, and dxy + dx²−y² − (dxz + dyz)/2 − dz² is −0.01, with z along the axis of Vzz. These counts move charge from anions to cations, so they compare only between sites with like neighbours, and to about 0.03 electron. A positive imbalance makes Vzz more positive, but uneven p orbitals, which aren't counted, often outweigh it.", "The isomer shift is against Ir metal, from the density at the nucleus by a straight line that is fitted to the measured shifts of 7 sites. So few sites make the known error itself unsure, and five of them are complex ions, which we calculated in salts of our own choice.", "The remaining notes are on the crystal's structure and ground state.", "The magnetic order is undecided, since the lowest states are too close to rank with confidence. DFT often gives a metal weak moments that the real one lacks, so this one's may not be real."]}, "run_times": {"this_property": ["r²SCAN single point with electric field gradients, 3 runs (10 atoms, 1,944 k-points, spin-polarised): 76 s to 4.2 min each on 16 vCPUs (Intel Xeon), summing to 9.0 min.", "r²SCAN search for the lowest filling of the orbitals with electric field gradients (10 atoms, 1,944 k-points, spin-polarised): 12 min on 16 vCPUs (Intel Xeon).", "r²SCAN single point with electric field gradients on a coarser k-mesh as a check, 3 runs (10 atoms, 900 k-points, spin-polarised): 3.9 to 4.5 min each on 4 vCPUs (Intel Xeon), summing to 12 min.", "r²SCAN search for the lowest filling of the orbitals with electric field gradients on a coarser k-mesh as a check (10 atoms, 900 k-points, spin-polarised): 16 min on 4 vCPUs (Intel Xeon).", "r²SCAN single point (10 atoms, 400 k-points, spin-polarised): 2.7 min on 4 vCPUs (AMD EPYC).", "Together these used 7.6 vCPU-hours."]}}